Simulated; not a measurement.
{"step": "MoBr4* → MoBr3* + Br*", "face": "tetragonal MoSi₂(112)", "about": "Part of a network of reactions for the thermal atomic layer deposition of MoSi2 on itself. The slab was cut from the crystal at rev-vdW-DF2's lattice (a = 3.215, c = 7.867 Å), and is 8.3 Å thick, with its lowest 57% of atoms held and Si outermost. In rev-vdW-DF2 it had the lowest surface energy of 19 endings of 9 low-index faces that aren't polar, each in its smallest cell, at chemical potentials midway between those of the film's equilibria with its two neighbouring solids. In rev-vdW-DF2's tests of this slab with Cl, CO and an adatom, a finer k-mesh than the energies' moved an energy of adsorption by up to 0.02 eV (1.8%), a wider cell (where the site was the same) by 0.03 eV (2.3%), and more held layers by 0.09 eV (7.4%), where the percentages are of those energies' mean size. Its outer atoms shift off their symmetric places, in patterns that lie within 0.02 eV a cell of one another. The film is taken to be this form of the crystal, though it may grow in another, or be amorphous.", "method": "Plane-wave PAW DFT in our DFT code. rev-vdW-DF2 made the structures and vibrations, from starts that learned potentials proposed, and r²SCAN+rVV10, optB88-vdW and RPBE are single points on those structures. optB88-vdW is close kin to rev-vdW-DF2, so their agreement shows little, and RPBE has no dispersion, so it binds large fragments too weakly. A star marks what is adsorbed. Each fragment is alone in its cell on a clean face, where a film that grows is crowded and rough. Energies are electronic, with no zero-point energy unless they say so. The slab is Mo24Si60, with its lowest 48 atoms held, in a cell of 1.24 nm² by 25 Å, with a dipole correction. Its k-mesh is 2×2 shifted for structures and 3×3 for energies, which are extrapolated from a Gaussian smearing of 0.2 eV. Each energy had a search for lower electronic states. rev-vdW-DF2's also tested for a magnet, and the other methods have spin only where it found one. Wavenumbers are with the slab held still, so by the reduced mass the stretch of a bond to one of its atoms is too low, by up to about half where that atom is much the lighter. Reactants and products are each at their lowest found, and apart, from runs that aren't among those timed here. For a metal complex that any cycle doses, a whole silane, H2, O2, O3 and N2O, that is only among the forms in which it lands from the gas. Free molecules and solids were relaxed in rev-vdW-DF2 too, in cells and meshes of their own, and each method has one cutoff for them and the slab. Atoms count as bonded within 1.22 times the sum of their covalent radii plus 0.1 Å, and hollows of different stacking aren't told apart.", "search": "The learned potential PET-MAD began 18 scans and 40 guesses with the bonds half made, and refined the lowest, which it also tried at 24 other places. Another learned potential climbed from 32 copies of the lowest tops. DFT tried 5 of the lowest paths, and a lower one may exist. Moves between sites and conformers are taken to be faster than the step. One calculator jumped between all these structures, which is the likely cause of any warning on its trajectory's energy.", "known_errors": ["Against 15 barriers of small molecules on Ru, Rh, Ir and NiAl, derived from measurements (three are those of functionals that match molecular beams, one of them RPBE), the mean absolute error was 0.41 eV (46% of the mean size) in rev-vdW-DF2, 0.50 (55%) in r²SCAN+rVV10, 0.35 (39%) in optB88-vdW and 0.16 (18%) in RPBE. On average rev-vdW-DF2 put the 7 from the gas 0.56 eV (77%) too low, the 5 splittings on the surface 0.29 eV (31%) too low and the 3 recombinations 0.28 eV (22%) too high. In rev-vdW-DF2, 29 differences between them of over 0.2 eV (0.87 on average) were 58% off, and 86% had the right sign. So rev-vdW-DF2 missed our pass mark (0.2 eV and 25%, with differences under 50% off and 85% right in sign). RPBE met it. Trends between faces are barely tested. No measured case had a halogen, a precursor or a large ligand, or was on Mo or a silicide.", "In all 26 whole reactions that were checked against tabulated enthalpies (of metal halides, carbonyls and RuO₄), all four methods put the way from the gaseous precursor to the film too far uphill, by a mean 1.6 to 1.9 eV a molecule (47% to 57% of the mean size). Their spread doesn't show this error, and how it's shared among the steps is unknown.", "A random 162 steps were searched again on PET-MAD alone, about three times as hard and from another seed. In rev-vdW-DF2 its top was over 0.1 eV lower (about 14% of a typical barrier) in 24, and that much higher in 11. Only 10 of the lower ones were converged saddles that lead to the products, and those were at most 0.5 eV lower.", "As a test of the program alone, VASP made r²SCAN+rVV10 single points on the same structures for 1099 steps of smaller fragments without spin. Its barriers differed from our DFT code's by a mean 0.004 eV (0.6% of their mean size), and by at most 0.03."], "outcome": "The top is a saddle that was converged on DFT's forces, with a negative curvature along its mode. DFT relaxations from its two sides gave the structures before and after it. Those could stop at 0.05 eV/Å, so either may be a shelf and no true minimum.", "top_above_the_reactants_eV": {"rev-vdW-DF2": 0.05, "r²SCAN+rVV10": 0.04, "optB88-vdW": 0.04, "RPBE": -0.04, "range": "0.09 eV, of values near zero (0.01 eV without RPBE)"}, "top_above_the_free_molecule_eV": {"rev-vdW-DF2": -2.93, "r²SCAN+rVV10": -2.98, "optB88-vdW": -2.93, "RPBE": -1.41, "range": "1.57 eV, 61% of their mean size (0.05 eV without RPBE)", "signs": "agree"}, "reaction_energy_eV": {"rev-vdW-DF2": -2.04, "r²SCAN+rVV10": -2.07, "optB88-vdW": -1.9, "RPBE": -2.21, "range": "0.31 eV, 15% of their mean size (0.17 eV without RPBE)", "signs": "agree"}, "rates": {"about": "By transition-state theory, at kT/h over the highest in free energy of the top and the two sides, with no tunnelling, diffusion or count of equivalent paths. Where two fragments meet, a constant is per site, and is to be multiplied by both coverages. The adsorbate's atoms vibrate harmonically on a rigid slab, with imaginary modes and those under 50 cm⁻¹ raised to that, which understates the entropy of what is loosely bound.", "°C": [200, 300, 400], "forward": {"rev-vdW-DF2_zero_point_change_to_the_top_eV": -0.01, "rev-vdW-DF2_prefactor_over_the_top_at_300_°C_per_s": "3.2e+12", "log10_rate_constant_per_s": {"rev-vdW-DF2": [12.0, 12.1, 12.2], "r²SCAN+rVV10": [12.2, 12.2, 12.3], "optB88-vdW": [12.2, 12.2, 12.3], "RPBE": [13.0, 12.9, 12.8], "range": [1.0, 0.8, 0.6], "range_without_RPBE": [0.2, 0.1, 0.1]}}, "backward": {"rev-vdW-DF2_zero_point_change_to_the_top_eV": -0.01, "rev-vdW-DF2_prefactor_over_the_top_at_300_°C_per_s": "3.7e+12", "log10_rate_constant_per_s": {"rev-vdW-DF2": [-9.6, -5.7, -3.0], "r²SCAN+rVV10": [-9.8, -5.8, -3.1], "optB88-vdW": [-8.0, -4.4, -1.9], "RPBE": [-10.5, -6.4, -3.6], "range": [2.5, 2.0, 1.7], "range_without_RPBE": [1.8, 1.4, 1.2]}}, "from_the_gas": {"about": "Of an ideal gas that is trapped at every collision, and then either leaves or takes this step, on 15 sites a nm².", "collisions_per_site_and_s_at_10_Pa": [4000.0, 3600.0, 3300.0], "log10_chance_per_collision": {"rev-vdW-DF2": [0.0, 0.0, 0.0], "r²SCAN+rVV10": [0.0, 0.0, 0.0], "optB88-vdW": [0.0, 0.0, 0.0], "RPBE": [0.0, 0.0, 0.0], "range": [0.0, 0.0, 0.0], "range_without_RPBE": [0.0, 0.0, 0.0]}}}, "in_rev-vdW-DF2": {"apart": {"MoBr4*": "Mo to 1 Mo and 2 Si; Br to 1 Si (×4)", "MoBr3*": "Mo to 2 Mo and 5 Si; Br to 1 Si (×3)", "Br*": "Br to 1 Si"}, "along_the_path": {"before": {"eV_against_the_top_on_the_structures_mesh": -0.04, "parting_Mo1–Br5_Å": 2.71, "bonded": "Mo to 1 Mo and 2 Si; Br to 1 Si (×3)"}, "top": {"eV_against_the_top_on_the_structures_mesh": 0.0, "parting_Mo1–Br5_Å": 3.2, "bonded": "Mo to 1 Mo and 2 Si; Br to 1 Si (×3)"}, "after": {"eV_against_the_top_on_the_structures_mesh": -0.33, "parting_Mo1–Br5_Å": 4.94, "bonded": "Mo to 1 Mo and 2 Si; Br to 1 Si (×3)"}}, "at_the_top": {"bonds_to_the_slab_Å": {"Mo1–Si(s)": [2.44, 2.52], "Mo1–Mo(s)": [3.07], "Br2–Si(s)": [2.42], "Br4–Si(s)": [2.71], "Br5–Si(s)": [2.38]}, "own_bonds_Å": {"Mo1–Br2": 2.7, "Mo1–Br3": 2.52, "Mo1–Br4": 2.56}, "bader_charge_e": -1.16, "bader_charges_e": {"Mo1": 0.81, "Br2": -0.53, "Br3": -0.43, "Br4": -0.43, "Br5": -0.58}, "work_function_eV": {"clean": 4.58, "with_it": 4.97}, "d_band_centre_of_the_bonded_atoms_when_clean_eV": -0.28, "moment_of_the_cell_μB": 1.17, "largest_move_of_a_slab_atom_Å": 0.34, "wavenumbers_cm-1": "44i 27 40 43 53 68 75 81 95 113 137 152 188 217 227", "structure_Å": "Mo1 0.00 0.00 1.61; Br2 -0.60 -2.53 2.36; Br3 -0.23 2.35 2.48; Br4 2.27 -0.32 2.74; Br5 -3.12 0.06 2.29; Mo(s) 0.30 -1.27 -1.17; Si(s) -0.62 1.11 -0.48; Si(s) 1.99 0.31 0.11; Si(s) -1.03 -3.00 0.03; Si(s) -4.03 0.13 0.09"}}, "notes": ["In RPBE the top lies below the reactants or the products, so the barrier is only the rise to the higher of those."], "doubts": ["Some of these results are doubtful; see the notes after them."], "notes_on_the_results": {"doubts": ["On PET-MAD the molecule broke as it landed in 24 of 112 tries, so it probably also has a faster way to split than this one."]}, "run_times": ["a search for a fragment's poses with the learned potential PET-MAD (89 atoms): 1,270 s on 16 vCPUs (AMD EPYC).", "a search for a step's saddles with the learned potential PET-MAD (89 atoms): 709 s on 16 vCPUs (AMD EPYC).", "rev-vdW-DF2 search for a saddle and its ends in our DFT code, with the learned potential PET-MAD choosing the steps, 2 runs (89 atoms): 893 to 4,294 s each on 16 vCPUs (AMD EPYC).", "rev-vdW-DF2 relaxation of a slab in our DFT code (84 atoms): 23 s on 16 vCPUs (AMD EPYC).", "rev-vdW-DF2 single point on a slab in our DFT code, with a search for lower electronic states, 3 runs (84 to 89 atoms): 16 to 259 s each on 16 vCPUs (AMD EPYC).", "r²SCAN+rVV10 single point on a slab in our DFT code, with a search for lower electronic states, 2 runs (84 to 89 atoms): 92 to 297 s each on 16 vCPUs (AMD EPYC).", "optB88-vdW single point on a slab in our DFT code, with a search for lower electronic states, 2 runs (84 to 89 atoms): 29 to 196 s each on 16 vCPUs (AMD EPYC).", "RPBE single point on a slab in our DFT code, with a search for lower electronic states, 2 runs (84 to 89 atoms): 41 to 130 s each on 16 vCPUs (AMD EPYC).", "searches for saddles and their ends with a learned potential, and not DFT (89 atoms): 38 s on one shared H100.", "rev-vdW-DF2 force constants of an adsorbate by finite differences in our DFT code (89 atoms): 722 s on 16 vCPUs (AMD EPYC)."]}